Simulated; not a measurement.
{"formula": "UO2Cl2", "space_group": "Pnma", "property": "orbital make-up of the electronic states", "method": {"name": "r²SCAN, with Löwdin's projections of the states", "program": "our DFT code", "known_error": "In our tests on 61 crystals, our DFT code and VASP agreed within 0.05 eV on a centre and 1 point on a share nine times in ten, but another choice of orbitals often changes a share by 10 to 60% of itself, and typically moves a centre by 0.1 eV, or by 0.3 for an early metal's d and 0.7 for a metal's p."}, "notes": ["Our DFT code projects the states on free atoms' orbitals, made orthogonal by Löwdin's method, and our own script averages over energy, so counts and shares are approximate.", "A shell's centre is the mean energy of the middle 80% of its filled states, over all its element's atoms, and its marks are the means around their 10% and 90% points. Its count includes its share of the bonds, so a formally empty shell has one too.", "What a shell has below the lowest energy that is counted, as in the 2s bands of N, O and F, is left out, so its count can be short.", "Energies are from the valence-band top, and states are counted down to −12 eV. A shell may have gaps between its marks, so its centre is a mean and needn't be a level. Weight in a distant band can pull a mark far out, and the centre too.", "In reality the 5f states of U are much changed by spin–orbit coupling and by correlation, which are left out, so their figures are only a rough guide.", "The shares of the highest filled and the lowest empty state are means over any states that are degenerate with them. Those within 0.3 eV can differ, since a flatter band nearby can outweigh that state.", "The rest of the states lies in shells that aren't named, such as most elements' outer s, or in no orbital, as between the atoms. Most metals' empty p shells aren't projected on, so their neighbours' counts and shares take in part of that weight.", "The d shell of U is wide enough to take in part of the neighbours' states, so its weight in the filled states can be too high.", "The remaining notes are on the crystal's structure and ground state.", "Where empty 5f levels set the gap, that in r²SCAN can be far narrower than a hybrid functional's, and we haven't tested it against measurement.", "With spin–orbit coupling a gap in r²SCAN is usually too narrow, so it needn't be nearer the real one than the gap without."], "structure": {"cell": {"a": 5.792, "b": 8.471, "c": 8.79}, "sites": [["U", "4c", 0.0665, 0.25, 0.0699], ["O", "4c", 0.2999, 0.25, 0.9449], ["O", "4c", 0.3334, 0.25, 0.2908], ["Cl", "8d", 0.1824, 0.558, 0.1256]], "relaxed_in": "r²SCAN", "starting_structure": "a measured one from the Crystallography Open Database"}, "values": {"filled_shells": {"U 6d": {"electrons_per_atom": 1.7, "centre_eV": -3.07, "lower_mark_eV": -3.9, "upper_mark_eV": -1.6}, "U 5f": {"electrons_per_atom": 2.7, "centre_eV": -1.93, "lower_mark_eV": -3.0, "upper_mark_eV": -0.5}, "O 2p": {"electrons_per_atom": 4.3, "centre_eV": -2.88, "lower_mark_eV": -4.3, "upper_mark_eV": -1.3}, "Cl 3p": {"electrons_per_atom": 5.2, "centre_eV": -1.15, "lower_mark_eV": -2.7, "upper_mark_eV": -0.3}}, "shares_within_0.3_eV_of_the_valence_band_top_percent": {"Cl 3p": 81, "O 2p": 8, "U 5f": 7, "U 6d": 1, "the rest": 3}, "shares_within_0.3_eV_of_the_conduction_band_bottom_percent": {"U 5f": 94, "Cl 3p": 4, "U 6d": 1, "the rest": 1}, "shares_of_the_highest_filled_state_percent": {"Cl 3p": 89, "O 2p": 7, "U 6d": 1, "U 5f": 1, "the rest": 3}, "shares_of_the_lowest_empty_state_percent": {"U 5f": 99, "Cl 3p": 1}}, "ground_state": {"method": "r²SCAN", "program": "our DFT code", "energy_above_hull_meV_per_atom": 0, "magnetic_order": "none"}, "run_times": {"this_property": ["Our DFT code, r²SCAN single point with density of states (20 atoms, 45 k-points, 490-point k-mesh for the density of states): 32 s on 16 vCPUs (AMD EPYC)."]}}